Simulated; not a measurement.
{"formula": "NaNdMo2O8", "space_group": "I-4", "property": "effective masses", "method": {"name": "r²SCAN without spin–orbit coupling or phonons, as the bare bands' conductivity masses, averaged over each edge's carriers at 300 K", "program": "Our DFT code and BoltzTraP2 26.3.1"}, "notes": ["A carrier's mass is the harmonic mean over directions.", "The distance to the next band is the least at one k-point, among the states within 0.1 eV of the edge.", "Real 4f levels, which are left out, can lie within the gap, and then take the place of a band edge.", "Coordinates of k are in the reciprocal axes of the conventional cell.", "The remaining notes are on the crystal's structure and ground state.", "Nd is calculated as trivalent, with its 4f electrons held in the core, so their moment and levels are left out. Its PAW file is pslibrary's, regenerated with an added f projector that was set by agreement with VASP.", "The gap in r²SCAN is usually too narrow, but the 4f levels that are left out, above all Pr's and Tb's, can really lie inside a wide gap, and make the real one narrower still."], "caution": "Some of these results are doubtful; see the notes after them.", "structure": {"cell": {"a": 5.285, "c": 11.49}, "sites": [["Na", "2a", 0, 0, 0], ["Nd", "2c", 0, 0.5, 0.25], ["Mo", "2b", 0, 0, 0.5], ["Mo", "2d", 0, 0.5, 0.75], ["O", "8g", 0.1435, 0.2381, 0.4133], ["O", "8g", 0.1518, 0.7411, 0.8319]], "relaxed_in": "r²SCAN", "starting_structure": "a calculated one from the Materials Project"}, "values": {"electron_mass_mₑ": 2.3, "electron_masses_by_direction_mₑ": {"in the ab plane": 1.6, "along c": 35}, "electron_density_of_states_mass_mₑ": 3.8, "effective_density_of_conduction_states_at_300_K_per_cm3": 1.8e+20, "conduction_bottom_at": "near k = (0, 0, 0.75)", "distance_to_the_next_conduction_band_eV": 0.28, "hole_mass_mₑ": 3.5, "hole_masses_by_direction_mₑ": {"in the ab plane": 2.5, "along c": 16}, "hole_density_of_states_mass_mₑ": 6.6, "effective_density_of_valence_states_at_300_K_per_cm3": 4.2e+20, "valence_top_at": "Γ", "distance_to_the_next_valence_band_eV": 0.0}, "ground_state": {"method": "r²SCAN", "program": "our DFT code", "energy_above_hull_meV_per_atom": 0, "magnetic_order_without_4f_moments": "none"}, "notes_on_the_results": {"notes": ["Two bands meet at the valence top, to within 5 meV.", "HSE06 puts the conduction bottom at zone-boundary point k = (0, 0, 1), so the electrons' masses may differ from these."], "on_the_method": {"known_error": "We have no test on bands as narrow as its holes', whose masses depend strongly on the functional, and whose real carriers often hop as small polarons."}}, "run_times": {"this_property": ["Our DFT code, r²SCAN single point with band energies, 2 runs (12 atoms, 75 k-points): 11 s (bands at 1 k-point) and 24 s (bands at 67 k-points) on 4 vCPUs (Intel Xeon).", "Our DFT code, r²SCAN single point with band energies, 4 runs (12 atoms, 75 k-points): from 9 s (bands at 281 k-points) to 47 s (bands at 320 k-points) on 16 vCPUs, summing to 91 s.", "BoltzTraP2, band interpolation and Boltzmann transport (12 atoms, 8 bands, 525 irreducible k-points): 7 s on 4 vCPUs (AMD EPYC).", "Together these used 27 vCPU-minutes."]}}